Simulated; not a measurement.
{"formula": "Cu2PtTe6", "space_group": "P-31m", "property": "band gap", "method": {"name": "HSE06, without phonons or spin–orbit coupling, but for the values that name the coupling", "program": "dft", "known_error": "In our tests HSE06 closed several narrow gaps, of up to 0.3 eV, and an optical one of 0.75 eV. A zero can also be false where the real crystal has a lower symmetry."}, "notes": ["The calculation keeps the crystal's symmetry, so it could miss a gap that needs orbitals or charges to order, or atoms to pair."], "values": {"band_gap_eV": 0.0, "band_gap_with_spin_orbit_eV": 0.0}, "structure": {"cell": {"a": 6.927, "c": 5.166}, "sites": [["Cu", "2c", "1/3", "2/3", 0], ["Pt", "1a", 0, 0, 0], ["Te", "6k", 0.331, 0, 0.2685]], "relaxed_in": "r²SCAN+rVV10", "starting_structure": "a calculated one from the Alexandria database"}, "ground_state": {"method": "r²SCAN+rVV10", "program": "dft", "energy_above_hull_meV_per_atom": 22, "band_gap_eV": 0.0, "band_gap_with_spin_orbit_eV": 0.0, "magnetic_order": "none"}, "notes_on_the_results": {"notes": ["When HSE06 is made self-consistent with spin–orbit coupling, there is still no gap."]}, "run_times": {"this_property": ["HSE06 single point with band energies (9 atoms, 96 k-points, bands at 7 k-points): 87 s on 16 vCPUs (Intel Xeon).", "HSE06 single point (9 atoms, 96 k-points): 14 s on 16 vCPUs (AMD EPYC).", "r²SCAN+SOC single point with band energies (9 atoms, 175 k-points, with a search for the band edges over many further k-points): 7 s on 16 vCPUs (AMD EPYC).", "HSE06+SOC single point with band energies (9 atoms, 96 k-points, bands at 1 k-point): 6.1 min on 32 vCPUs (Intel Xeon).", "r²SCAN single point, 2 runs (9 atoms): 8 s (80 k-points) and 33 s (490 k-points) on 4 vCPUs (Intel Xeon).", "r²SCAN single point with band energies (9 atoms, 288 k-points, bands at 157 k-points): 6 s on 16 vCPUs (AMD EPYC).", "Together these used 3.8 vCPU-hours."]}}